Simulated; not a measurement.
{"formula": "Sc3AgC", "space_group": "Imma", "property": "magnetic ground state among collinear orders", "method": {"name": "r²SCAN", "program": "dft", "known_error": "On metals with no moment on V to Ni or in an f shell in our tests, it told rightly whether a magnet has a net moment or is an antiferromagnet in 4 of 7, gave moments to 7 of 18 that have no magnetic order, and made weak magnets' moments several times too large. Its competing phases and elements may have used any of our builds. Put on one zero, their energies agreed within 0.13 meV per atom in nine of ten, but about one magnetic run in fifty ended in another state."}, "structure": {"cell": {"a": 6.441, "b": 8.884, "c": 6.371}, "sites": [["Sc", "4e", 0, 0.25, 0.0696], ["Sc", "8g", 0.25, 0.536, 0.25], ["Ag", "4e", 0, 0.25, 0.5063], ["C", "4a", 0, 0, 0]], "relaxed_in": "r²SCAN", "starting_structure": "a calculated one from the Open Quantum Materials Database"}, "values": {"magnetic_order": "none", "kind_of_order_is_decided_in_this_method": true, "net_moment_μB_per_formula_unit": 0.0}, "ground_state": {"method": "r²SCAN", "program": "dft", "energy_above_hull_meV_per_atom": 0}, "notes_on_the_results": {"notes": ["No lower state came from starting with parallel or opposed spins. The first, coarse run had moments, which died in the relaxation."]}}